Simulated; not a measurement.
{"formula": "K2Y2SnS6", "space_group": "C2/m", "property": "orbital make-up of the electronic states", "method": {"name": "r²SCAN+rVV10, with Löwdin's projections of the states", "program": "our DFT code", "known_error": "In our tests on 61 crystals, our DFT code and VASP agreed within 0.05 eV on a centre and 1 point on a share nine times in ten, but another choice of orbitals often changes a share by 10 to 60% of itself, and typically moves a centre by 0.1 eV, or by 0.3 for an early metal's d and 0.7 for a metal's p."}, "notes": ["Our DFT code projects the states on free atoms' orbitals, made orthogonal by Löwdin's method, and our own script averages over energy, so counts and shares are approximate.", "A shell's centre is the mean energy of the middle 80% of its filled states, over all its element's atoms, and its marks are the means around their 10% and 90% points. Its count includes its share of the bonds, so a formally empty shell has one too.", "Energies are from the valence-band top, and states are counted down to −17 eV. A shell may have gaps between its marks, so its centre is a mean and needn't be a level. Weight in a distant band can pull a mark far out, and the centre too.", "The shares of the highest filled and the lowest empty state are means over any states that are degenerate with them. Those within 0.3 eV can differ, since a flatter band nearby can outweigh that state.", "The rest of the states lies in shells that aren't named, such as most elements' outer s, or in no orbital, as between the atoms. Most metals' empty p shells aren't projected on, so their neighbours' counts and shares take in part of that weight.", "The d shell of Y is wide enough to take in part of the neighbours' states, so its weight in the filled states can be too high.", "These states are calculated without spin–orbit coupling, which would split Sn 5p.", "The remaining notes are on the crystal's structure and ground state.", "The gap in r²SCAN+rVV10 is typically 20 to 30% too narrow, by our tests."], "values": {"filled_shells": {"K 3p": {"electrons_per_atom": 6.0, "centre_eV": -12.71, "lower_mark_eV": -12.9, "upper_mark_eV": -12.3}, "Y 4d": {"electrons_per_atom": 1.7, "centre_eV": null, "lower_mark_eV": null, "upper_mark_eV": -0.9}, "Sn 5s": {"electrons_per_atom": 1.1, "centre_eV": -7.25, "lower_mark_eV": -12.3, "upper_mark_eV": -5.9}, "Sn 5p": {"electrons_per_atom": 1.9, "centre_eV": null, "lower_mark_eV": null, "upper_mark_eV": -2.4}, "S 3p": {"electrons_per_atom": 4.8, "centre_eV": -1.4, "lower_mark_eV": -3.2, "upper_mark_eV": -0.4}}, "shares_within_0.3_eV_of_the_valence_band_top_percent": {"S 3p": 96, "Y 4d": 2, "the rest": 2}, "shares_within_0.3_eV_of_the_conduction_band_bottom_percent": {"Y 4d": 33, "Sn 5s": 30, "S 3p": 30, "the rest": 6}, "shares_of_the_highest_filled_state_percent": {"S 3p": 95, "Y 4d": 2, "Sn 5p": 1, "the rest": 2}, "shares_of_the_lowest_empty_state_percent": {"Y 4d": 39, "Sn 5s": 29, "S 3p": 26, "the rest": 7}}, "structure": {"cell": {"a": 6.79, "b": 11.692, "c": 7.788, "beta": 107.26}, "sites": [["K", "4g", 0, 0.1707, 0], ["Y", "4h", 0, 0.3329, 0.5], ["Sn", "2c", 0, 0, 0.5], ["S", "4i", 0.2454, 0, 0.3044], ["S", "8j", 0.2268, 0.1587, 0.6983]], "relaxed_in": "r²SCAN+rVV10", "starting_structure": "a calculated one from the Alexandria database"}, "ground_state": {"method": "r²SCAN+rVV10", "program": "our DFT code", "energy_above_hull_meV_per_atom": 37, "magnetic_order": "none"}, "notes_on_the_results": {"notes": ["Part of Y 4d lies far down, among the s bands, which pull its lower mark down to −11.2 eV, and can pull its centre too, which comes out at −2.92 eV, so neither is given as a value.", "Part of Sn 5p lies far down, among the s bands, which pull its lower mark down to −11.4 eV, and can pull its centre too, which comes out at −5.34 eV, so neither is given as a value.", "The highest energy at which K 3p holds most of the states is −12.56 eV, with no empty range between that and the next filled states."]}, "run_times": {"this_property": ["Our DFT code, r²SCAN+rVV10 single point with density of states (11 atoms, 100 k-points, 800-point k-mesh for the density of states): 38 s on 16 vCPUs (Intel Xeon)."]}}